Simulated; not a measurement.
{"formula": "MnIr4CuGa2", "space_group": "P4/mmm", "property": "altermagnetism and spin splitting", "method": {"name": "r²SCAN", "program": "dft", "known_error": "Its classing of a given order agreed with a second analysis for all 137 antiferromagnets in our tests, so it is as sure as the calculated order and structure."}, "notes": ["In the calculated order, spins are opposed in half of the Mn–Mn pairs at 4.25 Å and in all at 6.01 Å. The real crystal's pattern can be another.", "The values leave out spin–orbit coupling.", "The remaining notes are on the crystal's structure and ground state.", "r²SCAN can give a metal moments that are too large, or that the real one lacks, and can choose the wrong order."], "structure": {"cell": {"a": 4.248, "c": 6.001}, "sites": [["Mn", "1a", 0, 0, 0], ["Ir", "4i", 0, 0.5, 0.2512], ["Cu", "1d", 0.5, 0.5, 0.5], ["Ga", "1b", 0, 0, 0.5], ["Ga", "1c", 0.5, 0.5, 0]], "relaxed_in": "r²SCAN", "starting_structure": "a calculated one from the Open Quantum Materials Database"}, "values": {"is_altermagnet": false, "largest_spin_moment_within_a_sphere_μB": 3.6}, "ground_state": {"method": "r²SCAN", "program": "dft", "energy_above_hull_meV_per_atom": 23, "magnetic_order": "antiferromagnetic"}, "notes_on_the_results": {"notes": ["It isn't an altermagnet, since a translation takes one spin's atoms to the other's, which makes the two spins' bands the same at every k-point. None of the orders that were searched is one."]}}